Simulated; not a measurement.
{"formula": "AgHg2BSe4", "space_group": "I-4", "property": "Raman spectrum", "method": {"name": "harmonic modes at Γ, from force constants by displacements in r²SCAN+rVV10, and Born charges and Raman tensors by perturbation theory in r²SCAN, with Placzek's formula for a powder's areas at 532 nm and 300 K, off resonance", "program": "The DFT code, with our own scripts for the modes, their symmetries and their areas", "known_error": "In our tests on 40 insulators, half of 110 measured Raman lines were met within 1.4%, and nine in ten within 7%."}, "notes": ["Strongest means of largest area. Widths aren't calculated, and a narrow line may stand taller.", "Only a few kinds of bond are examined in naming a mode's motion, so it may also stretch others.", "The values leave out spin–orbit coupling.", "The remaining notes are on the crystal's structure and ground state.", "r²SCAN+rVV10 puts Cu's and Ag's filled d levels too high, so such a compound's gap is typically 0.6 to 1.1 eV too narrow, and can close.", "With spin–orbit coupling a gap in r²SCAN+rVV10 is usually too narrow, so it needn't be nearer the real one than the gap without."], "caution": "Some of these results are doubtful; see the notes after them.", "values": {"lines_allowed_by_symmetry": 15, "strongest_line_cm-1": null, "strongest_line_percent_of_area": null, "strongest_line_efficiency_1e-9_per_cm_per_sr": null, "total_efficiency_1e-9_per_cm_per_sr": null, "lines": [{"frequency_cm-1": 5, "symmetry": "E", "area_percent_of_strongest": null, "kinetic_energy_and_motion": "Hg 69%, Se 19%"}, {"frequency_cm-1": 38, "symmetry": "B", "area_percent_of_strongest": null, "kinetic_energy_and_motion": "Hg 41%, Ag 39%, Se 20%"}, {"frequency_cm-1": 44, "symmetry": "B", "area_percent_of_strongest": null, "kinetic_energy_and_motion": "Hg 83%"}, {"frequency_cm-1": 59, "symmetry": "E", "area_percent_of_strongest": null, "kinetic_energy_and_motion": "Ag 45%, Hg 36%, Se 17%"}, {"frequency_cm-1": 114, "symmetry": "E", "area_percent_of_strongest": null, "kinetic_energy_and_motion": "Se 52%, Hg 32%; stretches Hg–Se"}, {"frequency_cm-1": 128, "symmetry": "B", "area_percent_of_strongest": null, "kinetic_energy_and_motion": "Se 45%, Ag 36%, Hg 18%; stretches Ag–Se and Hg–Se"}, {"frequency_cm-1": 162, "symmetry": "A", "area_percent_of_strongest": null, "kinetic_energy_and_motion": "Se 100%; turns BSe₄ groups"}, {"frequency_cm-1": 162, "symmetry": "E", "area_percent_of_strongest": null, "kinetic_energy_and_motion": "Se 79%; turns BSe₄ groups"}, {"frequency_cm-1": 174, "symmetry": "A", "area_percent_of_strongest": null, "kinetic_energy_and_motion": "Se 100%; bends BSe₄ groups"}, {"frequency_cm-1": 187, "symmetry": "B", "area_percent_of_strongest": null, "kinetic_energy_and_motion": "Se 94%; bends BSe₄ groups"}, {"frequency_cm-1": 197, "symmetry": "E", "area_percent_of_strongest": null, "kinetic_energy_and_motion": "Se 89%; bends BSe₄ groups"}, {"frequency_cm-1": 207, "symmetry": "B", "area_percent_of_strongest": null, "kinetic_energy_and_motion": "Se 84%; bends BSe₄ groups"}, {"frequency_cm-1": 230, "symmetry": "A", "area_percent_of_strongest": null, "kinetic_energy_and_motion": "Se 100%; stretches B–Se symmetrically"}, {"frequency_cm-1": 509, "symmetry": "E", "area_percent_of_strongest": null, "kinetic_energy_and_motion": "B 94%; stretches B–Se antisymmetrically"}, {"frequency_cm-1": 542, "symmetry": "B", "area_percent_of_strongest": null, "kinetic_energy_and_motion": "B 94%; stretches B–Se antisymmetrically"}], "optical_modes_by_where_symmetry_allows_them": {"Raman": "3A", "Raman and infrared": "6B + 6E"}, "mean_electronic_permittivity": null}, "structure": {"cell": {"a": 5.777, "c": 11.376}, "sites": [["Ag", "2a", 0, 0, 0], ["Hg", "2b", 0, 0, 0.5], ["Hg", "2c", 0, 0.5, 0.25], ["B", "2d", 0, 0.5, 0.75], ["Se", "8g", 0.1994, 0.2916, 0.8583]], "relaxed_in": "r²SCAN+rVV10", "starting_structure": "a calculated one from the Alexandria database"}, "ground_state": {"method": "r²SCAN+rVV10", "program": "dft", "energy_above_hull_meV_per_atom": 49, "magnetic_order": "none"}, "notes_on_the_results": {"notes": ["In r²SCAN+rVV10 the crystal has almost no gap, so any laser would be in resonance.", "In r²SCAN+rVV10 the least direct gap is only 0.10 eV, under our limit of 0.3 eV, below which the response to a field may not be converged.", "In r²SCAN+rVV10 the least direct gap is only 0.10 eV, under our limit of 0.7 eV, below which a response of third order depends strongly on the gap, and may not be converged. So the lines' areas, the permittivity and any longitudinal frequency are unsettled, and nothing that rests on them counts as a value.", "Its lines under 50 cm⁻¹ aren't counted among the strongest, in the shares or in the efficiencies. They lie close to the laser's own line, and their areas go nearly as the inverse square of an unsure frequency. As calculated, and in percent of the strongest line above 50 cm⁻¹, those areas are 414 at 5, 53 at 38 and 144 at 44 cm⁻¹.", "By the unsettled areas, the line of largest area above 50 cm⁻¹, at 542 cm⁻¹ and of symmetry B, has an efficiency of 164759 × 10⁻⁹ per cm and steradian, and 37% of the area of all the transverse lines above 50 cm⁻¹. Together, they have 442002 × 10⁻⁹ per cm and steradian.", "In the vibration at 542 cm⁻¹, with the largest move of an atom taken as 0.1 Å, the first-order changes of length include −0.06 to +0.06 Å for B–Se (2.07 Å long).", "For the three strongest lines above 50 cm⁻¹ by the unsettled areas, the sites with at least 15% of the kinetic energy are: B (94%) in the B line at 542 cm⁻¹; B (94%) in the E line at 509 cm⁻¹; Ag (45%), Hg1 (35%) and Se (17%) in the E line at 59 cm⁻¹. An element's sites are numbered in the structure's order.", "With a least direct gap of only 0.10 eV in r²SCAN+rVV10, the Raman strengths are rough, and in our test a gap of 1.2 eV gave ZnO the wrong strongest line. They grow fast as a gap narrows, so any error in the gap shows in them, and a laser of 2.33 eV that is near the real gap, or above it, gives other strengths, by resonance.", "The lowest frequency is too near zero to tell whether the crystal would distort, since for such a vibration a real one under 20 cm⁻¹ can't be told from an imaginary one.", "Polar modes are given at their transverse frequencies, with only the Raman area that is scattered within about 15 cm⁻¹ of those. Their longitudinal and oblique waves scatter at other frequencies, up to 547 cm⁻¹, and are left out of the lines, the total and the shares.", "In its harmonic spectrum, by frozen waves, a mode at Γ or on the zone's boundary is too soft, beside the calculation's noise, to be sure of its frequency or that it's real."]}, "run_times": {"this_property": ["r²SCAN+rVV10 finite-difference Γ-point phonons with their ground state, 2 runs (8 atoms): 1.8 min (200 k-points) and 7.2 min (800 k-points) on 16 vCPUs (AMD EPYC).", "r²SCAN DFPT permittivity and Born charges with their ground state (8 atoms, 200 k-points, 600-point k-mesh for the density and further k-points of its own for the field's response): 2.1 min on 16 vCPUs (AMD EPYC).", "r²SCAN DFPT Raman tensors and χ⁽²⁾ with their ground state (8 atoms, 4×4×4 k-mesh, 8×8×8 k-mesh for the density and further k-points of its own for the field's response): 16 min on 16 vCPUs (AMD EPYC).", "Together these used 7.2 vCPU-hours."]}}